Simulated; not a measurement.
{"material": "amorphous SiO₂/largely crystalline HfO₂ with an oxide layer of 50% Ra and 50% Zr, at 10.9×10¹⁴ cations/cm²", "family": "thinner and thicker dipole layers between amorphous silica and largely crystalline hafnia", "design": {"dopant": "Ra", "codopant": "Zr", "share": 50, "cations": 12}, "added_cations_1e14_per_cm2": {"Ra": 5.44, "Zr": 5.44}, "method": "Learned potentials made this structure. NEP89 quenched the two films, and PET-MAD relaxed them, and then, with every mass set to 25 u, melted the middle of the stack at 5000 K, held it at 3200 K for 4.5 ps, cooled it to 1400 K in 9 ps and then to 100 K, and relaxed it. r²SCAN at 500 eV (PAW, Γ point, dipole correction) then relaxed it for up to 12 steps, towards 0.12 eV/Å. Atoms tagged 0 stayed where the potentials put them, and those tagged 2 moved as one body. The undoped stacks' and crystalline oxides' values were calculated beforehand in the DFT code, with the same PAW files. A threshold shift is the vacuum step of a blank, which is the same stack with a layer of HfO₂, less this stack's. The blank's layer has as many cations as this one. What HSE06 adds to the blank is taken from a blank with eight. No cell was tested for whether bonds still join the silica to the hafnia.", "check_against_measurements": "At this dose the method failed its check. With La, Al and Y, mean shifts from the blank were 0.37 V off, where predicting no shift gives 0.29, though the three came out in the measured order. From the stack with no layer, which wasn't the check's zero, they were 0.20 V off. The measured values were interpolated or scaled from other doses, and the other elements and quantities are unchecked at this one. No measured shift was compared for Ra. No measured shift was compared for Zr.", "limits": "There is no silicon channel, gate metal or fixed charge, and the layer was put at the interface by hand. The potentials have no explicit long-range electrostatics. PET-MAD's energies favour large dipoles more than r²SCAN's do, so it probably exaggerates differences between layers. The slab's free faces can set its gap. The melt's height is fixed by an assumed volume for each oxide, which the added thickness mostly repeats.", "note": "This is one small glass. Its step scatters from glass to glass by 0.6 to 1.2 V, depending on the layer, so only the mean of many is a prediction. A state's shares are as the DFT code divides it among the atoms, and another division would give other shares.", "zero_of_the_shifts": "The blank only adds HfO₂ to HfO₂, which should shift nothing, yet its vacuum step lies 0.41 ± 0.05 V from that of the stack with no layer, for an unknown cause. So the zero of these shifts is unsure by about that much, and those from the blank were mostly more negative than the measured ones.", "threshold_shift_of_all_cells_V": {"mean": -0.946, "standard_error": 0.072, "cells": 127, "mean_from_the_stack_with_no_layer": -0.534}, "r2SCAN": {"vacuum_step_hafnia_less_silica_eV": -2.329, "slab_gap_eV": 3.588, "highest_filled_state_shares": {"O": 0.93, "Si": 0.01, "Hf": 0.03, "Zr": 0.01, "Ra": 0.01}, "lowest_empty_state_shares": {"O": 0.39, "Si": 0.0, "Hf": 0.59, "Zr": 0.0, "Ra": 0.02}, "threshold_shift_V": 0.353, "largest_force_left_eV_per_angstrom": 0.112, "dopants": {"Ra": {"effective_coordination_number": 6.22, "oxygen_bond_angstrom": 2.843, "share_of_its_oxygens_on_Si": 0.39, "share_of_its_oxygens_on_Hf": 0.36}, "Zr": {"effective_coordination_number": 4.44, "oxygen_bond_angstrom": 2.033, "share_of_its_oxygens_on_Si": 0.09, "share_of_its_oxygens_on_Hf": 0.57}}, "Si_O_Si_bridges": 46, "oxygens_on_one_Si": 5, "O_O_bonds": 0}, "structure_from_the_learned_potentials": {"cell_angstrom": [10.5, 10.5, 31.0], "elements": "O O Si O Si O O O O O Si Si O O O O O O O Si O O Si O O O O O Si O O O O Si O Si O Si O O Si O O O Si O O O Si O Si Si Si Si Si O O O O O O O O O Si Si Si Si O Si O Si Hf O O O Hf Hf O O O O O O Hf Hf O O O O O O O O O O O O O O O Hf Hf O O Hf Hf O O Hf Hf O O O Hf O O Hf Hf Hf O Hf O O O O O Hf O O Hf Hf O Hf O O O O Hf Hf O O Hf Hf Zr O Ra O O Zr O Ra Zr O Ra O O O Ra Ra Zr O O O Ra Zr O O O O O Zr O O", "tags": "000100110111100000111011001101010000010101100100101111111100111110000000112212212121222121111221222222112111122221221122112121122211211112121112111111111111111111111111111111", "positions_angstrom": [[3.497, 2.172, 6.146], [4.709, 10.22, 8.473], [0.591, 2.062, 8.508], [7.618, 2.667, 9.24], [2.102, 1.363, 6.156], [1.678, 7.81, 5.048], [0.833, 1.916, 10.106], [5.657, 3.947, 10.581], [9.574, 1.588, 8.164], [8.649, 0.529, 10.4], [6.952, 4.063, 9.625], [0.324, 5.592, 11.565], [3.628, 4.021, 12.135], [1.025, 2.388, 5.491], [9.637, 4.157, 6.239], [4.038, 8.484, 5.7], [7.383, 0.137, 8.115], [5.687, 0.768, 6.306], [4.733, 7.767, 10.637], [4.054, 3.886, 10.542], [0.123, 6.025, 10.018], [10.448, 8.305, 8.781], [4.461, 1.045, 9.573], [7.944, 4.916, 10.585], [1.365, 6.654, 7.429], [8.922, 6.267, 7.86], [8.45, 7.391, 10.302], [2.319, 7.708, 9.711], [2.509, 8.99, 5.806], [9.118, 9.778, 12.626], [2.26, 10.498, 5.281], [3.676, 10.354, 10.714], [4.19, 7.248, 8.077], [8.236, 1.189, 8.983], [9.948, 6.637, 5.514], [6.011, 10.142, 7.448], [7.526, 5.428, 5.819], [3.785, 6.956, 9.595], [5.747, 3.474, 6.221], [5.765, 9.769, 12.255], [4.978, 2.168, 6.761], [9.448, 6.018, 12.375], [3.494, 2.391, 10.227], [4.911, 2.234, 8.404], [9.001, 5.64, 6.368], [6.927, 6.72, 12.492], [5.216, 6.1, 6.181], [1.629, 1.094, 7.705], [0.776, 2.432, 11.637], [0.963, 3.523, 7.868], [4.397, 9.129, 11.554], [9.548, 6.973, 9.183], [5.896, 0.89, 12.075], [3.45, 2.669, 13.066], [8.042, 6.292, 11.484], [3.61, 5.353, 9.906], [3.528, 8.573, 12.779], [2.04, 1.957, 12.583], [6.573, 4.87, 8.274], [2.074, 9.091, 7.359], [7.37, 1.32, 12.642], [5.829, 1.165, 10.506], [0.642, 4.023, 11.664], [4.774, 1.708, 12.929], [8.781, 0.696, 12.004], [6.244, 4.941, 6.667], [4.938, 7.596, 6.709], [1.471, 7.997, 8.354], [6.199, 8.6, 6.981], [1.042, 6.544, 5.83], [1.518, 5.007, 5.546], [0.704, 3.779, 6.266], [9.955, 9.19, 21.866], [3.562, 2.988, 20.316], [6.312, 6.438, 24.136], [9.812, 3.915, 23.947], [6.518, 3.585, 21.963], [8.062, 5.323, 24.429], [8.058, 9.202, 25.882], [8.031, 10.097, 22.223], [6.312, 3.914, 23.945], [8.151, 5.01, 22.199], [2.812, 6.437, 24.138], [8.106, 5.863, 18.352], [4.561, 5.324, 24.428], [1.06, 0.075, 24.414], [8.065, 6.763, 25.949], [4.831, 6.362, 18.613], [9.811, 1.194, 24.128], [1.226, 2.655, 21.781], [9.416, 7.595, 20.633], [8.193, 2.432, 22.156], [4.65, 4.819, 22.258], [4.559, 9.203, 25.886], [4.562, 6.762, 25.952], [0.958, 5.148, 22.237], [6.309, 9.166, 23.933], [4.56, 3.949, 25.898], [9.812, 6.44, 24.127], [4.559, 1.507, 25.943], [9.812, 9.169, 23.931], [6.312, 7.912, 25.519], [4.826, 6.14, 20.56], [4.437, 10.248, 22.201], [2.812, 9.164, 23.932], [8.097, 5.969, 20.372], [9.927, 3.536, 21.722], [4.45, 0.672, 18.509], [6.379, 4.677, 20.246], [1.06, 5.323, 24.427], [9.812, 7.911, 25.514], [1.062, 3.949, 25.899], [1.061, 1.506, 25.945], [9.585, 2.303, 20.124], [2.812, 7.912, 25.519], [2.811, 1.19, 24.127], [1.023, 7.785, 22.184], [7.964, 1.133, 20.472], [9.812, 2.656, 25.526], [6.311, 2.656, 25.525], [1.464, 4.416, 17.849], [10.054, 4.928, 17.75], [8.06, 3.949, 25.901], [9.929, 5.621, 15.896], [2.81, 3.913, 23.943], [6.649, 7.272, 20.883], [2.441, 5.644, 15.512], [4.56, 0.074, 24.413], [1.057, 6.762, 25.949], [6.311, 1.19, 24.13], [10.365, 1.362, 16.566], [2.688, 4.022, 21.802], [8.061, 1.507, 25.947], [2.726, 8.999, 21.829], [1.096, 10.356, 22.18], [9.994, 5.004, 20.124], [0.056, 10.052, 17.518], [1.06, 9.202, 25.885], [0.95, 6.583, 20.559], [8.061, 0.077, 24.413], [4.362, 7.79, 21.637], [7.042, 1.64, 18.631], [6.088, 9.126, 21.719], [2.811, 2.656, 25.523], [5.099, 2.415, 19.087], [2.781, 5.693, 20.508], [8.012, 8.966, 14.696], [4.518, 3.427, 17.411], [0.841, 8.123, 14.863], [6.187, 10.209, 17.866], [3.469, 3.225, 14.56], [7.201, 2.737, 15.545], [6.394, 6.872, 17.443], [9.548, 10.13, 20.073], [1.138, 9.192, 12.143], [0.3, 6.997, 18.486], [7.842, 8.579, 17.714], [5.256, 8.563, 17.145], [4.656, 6.234, 13.527], [1.551, 1.283, 19.578], [2.796, 3.714, 16.466], [9.967, 1.774, 12.307], [9.493, 3.036, 17.237], [6.237, 6.144, 15.73], [2.702, 7.994, 17.272], [9.606, 8.677, 18.606], [6.034, 1.974, 20.971], [1.406, 6.331, 12.519], [9.31, 1.044, 15.063], [6.686, 0.34, 16.111], [6.649, 9.922, 20.004], [0.804, 6.284, 14.582], [1.737, 1.984, 16.467], [2.022, 8.526, 19.983]]}, "structure_after_r2SCAN": {"cell_angstrom": [10.5, 10.5, 31.0], "elements": "O O Si O Si O O O O O Si Si O O O O O O O Si O O Si O O O O O Si O O O O Si O Si O Si O O Si O O O Si O O O Si O Si Si Si Si Si O O O O O O O O O Si Si Si Si O Si O Si Hf O O O Hf Hf O O O O O O Hf Hf O O O O O O O O O O O O O O O Hf Hf O O Hf Hf O O Hf Hf O O O Hf O O Hf Hf Hf O Hf O O O O O Hf O O Hf Hf O Hf O O O O Hf Hf O O Hf Hf Zr O Ra O O Zr O Ra Zr O Ra O O O Ra Ra Zr O O O Ra Zr O O O O O Zr O O", "tags": "000100110111100000111011001101010000010101100100101111111100111110000000112212212121222121111221222222112111122221221122112121122211211112121112111111111111111111111111111111", "positions_angstrom": [[3.497, 2.172, 6.146], [4.709, 10.22, 8.473], [0.591, 2.062, 8.508], [7.601, 2.664, 9.224], [2.102, 1.363, 6.156], [1.678, 7.81, 5.048], [0.789, 1.885, 10.098], [5.599, 3.918, 10.551], [9.574, 1.588, 8.164], [8.61, 0.541, 10.404], [6.912, 4.04, 9.624], [0.317, 5.55, 11.495], [3.554, 3.946, 12.094], [1.025, 2.388, 5.491], [9.637, 4.157, 6.239], [4.038, 8.484, 5.7], [7.383, 0.137, 8.115], [5.687, 0.768, 6.306], [4.688, 7.745, 10.654], [3.998, 3.852, 10.503], [0.095, 5.972, 9.958], [10.448, 8.305, 8.781], [4.415, 1.038, 9.546], [7.888, 4.883, 10.605], [1.365, 6.654, 7.429], [8.922, 6.267, 7.86], [8.444, 7.352, 10.318], [2.303, 7.698, 9.707], [2.509, 8.99, 5.806], [9.024, 9.75, 12.586], [2.26, 10.498, 5.281], [3.621, 10.353, 10.654], [4.19, 7.248, 8.077], [8.236, 1.189, 8.983], [9.948, 6.637, 5.514], [6.011, 10.142, 7.448], [7.526, 5.428, 5.819], [3.764, 6.941, 9.59], [5.747, 3.474, 6.221], [5.69, 9.764, 12.203], [4.978, 2.168, 6.761], [9.429, 5.932, 12.353], [3.419, 2.377, 10.147], [4.911, 2.234, 8.404], [9.001, 5.64, 6.368], [6.883, 6.692, 12.51], [5.216, 6.1, 6.181], [1.629, 1.094, 7.705], [0.704, 2.387, 11.625], [0.963, 3.523, 7.868], [4.312, 9.133, 11.517], [9.535, 6.973, 9.179], [5.824, 0.886, 12.031], [3.347, 2.604, 13.03], [7.991, 6.257, 11.496], [3.566, 5.339, 9.893], [3.416, 8.636, 12.731], [1.969, 1.869, 12.527], [6.573, 4.87, 8.274], [2.074, 9.091, 7.359], [7.278, 1.323, 12.595], [5.772, 1.181, 10.474], [0.607, 3.982, 11.642], [4.698, 1.678, 12.907], [8.699, 0.686, 12.022], [6.244, 4.941, 6.667], [4.938, 7.596, 6.709], [1.471, 7.997, 8.354], [6.199, 8.6, 6.981], [1.042, 6.544, 5.83], [1.518, 5.007, 5.546], [0.704, 3.779, 6.266], [9.227, 8.805, 21.626], [2.826, 2.583, 20.101], [5.577, 5.997, 23.896], [9.077, 3.474, 23.706], [5.792, 3.23, 21.7], [7.326, 4.882, 24.188], [7.322, 8.761, 25.642], [7.302, 9.7, 22.008], [5.576, 3.473, 23.705], [7.429, 4.626, 21.971], [2.076, 5.996, 23.898], [7.456, 5.644, 18.148], [3.826, 4.883, 24.188], [0.325, -0.366, 24.174], [7.329, 6.322, 25.708], [4.194, 6.177, 18.383], [9.075, 0.754, 23.888], [0.49, 2.29, 21.543], [8.715, 7.241, 20.403], [7.469, 2.064, 21.89], [3.928, 4.437, 22.025], [3.824, 8.762, 25.646], [3.826, 6.321, 25.712], [0.232, 4.764, 22.003], [5.573, 8.725, 23.693], [3.824, 3.508, 25.658], [9.076, 6.0, 23.886], [3.824, 1.066, 25.703], [9.076, 8.728, 23.691], [5.577, 7.472, 25.279], [4.115, 5.778, 20.27], [3.706, 9.862, 22.007], [2.076, 8.723, 23.692], [7.397, 5.629, 20.143], [9.206, 3.161, 21.445], [3.718, 0.283, 18.186], [5.674, 4.326, 19.986], [0.325, 4.882, 24.187], [9.076, 7.47, 25.274], [0.327, 3.508, 25.659], [0.325, 1.066, 25.705], [8.864, 1.948, 19.854], [2.076, 7.471, 25.279], [2.075, 0.749, 23.887], [0.33, 7.389, 21.948], [7.236, 0.778, 20.213], [9.076, 2.216, 25.286], [5.576, 2.215, 25.285], [0.807, 4.224, 17.668], [9.413, 4.728, 17.471], [7.324, 3.508, 25.661], [9.397, 5.449, 15.648], [2.074, 3.472, 23.703], [5.947, 6.882, 20.756], [1.888, 5.449, 15.345], [3.824, -0.367, 24.173], [0.321, 6.321, 25.709], [5.575, 0.749, 23.89], [9.698, 1.251, 16.383], [1.966, 3.644, 21.54], [7.325, 1.066, 25.707], [1.993, 8.628, 21.593], [0.358, 9.971, 21.991], [9.287, 4.677, 19.889], [-0.62, 9.89, 17.343], [0.324, 8.761, 25.645], [0.238, 6.229, 20.287], [7.326, -0.364, 24.173], [3.621, 7.466, 21.262], [6.327, 1.279, 18.412], [5.367, 8.753, 21.449], [2.076, 2.215, 25.283], [4.364, 2.005, 18.859], [2.072, 5.339, 20.269], [7.486, 8.894, 14.388], [3.839, 3.196, 17.344], [0.409, 7.96, 14.779], [5.498, 9.888, 17.491], [3.293, 3.122, 14.531], [6.432, 2.674, 15.384], [5.785, 6.594, 17.17], [8.825, 9.788, 19.873], [1.012, 9.207, 12.061], [-0.367, 6.742, 18.26], [7.212, 8.35, 17.421], [4.665, 8.218, 16.664], [4.27, 6.206, 13.442], [0.83, 0.815, 19.418], [2.179, 3.564, 16.288], [9.903, 1.751, 12.319], [8.764, 2.898, 17.013], [5.742, 5.606, 15.592], [2.058, 7.843, 17.065], [8.961, 8.428, 18.332], [5.303, 1.605, 20.751], [1.362, 6.335, 12.428], [8.669, 0.906, 14.914], [5.938, 0.158, 15.838], [5.912, 9.544, 19.758], [0.287, 6.155, 14.365], [1.042, 1.916, 16.081], [1.213, 8.293, 19.767]]}, "run_times": ["melt and quench of 2 cells with the learned potential PET-MAD, 64 runs (174 atoms): 2,303 to 6,166 s each on 4 vCPUs (AMD EPYC, Intel Xeon).", "r²SCAN relaxation, 127 runs (174 atoms): 258 to 2,136 s each on 16 vCPUs (AMD EPYC, Intel Xeon).", "HSE06 single point, 4 runs (174 atoms): 678 to 1,135 s each on 16 vCPUs (AMD EPYC)."]}